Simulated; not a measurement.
{"material": "amorphous SiO₂/largely crystalline HfO₂ with an oxide layer of 50% Mg and 50% Th", "family": "dipole layers between amorphous silica and largely crystalline hafnia", "design": {"dopant": "Th", "codopant": "Mg", "share": 50}, "added_cations_1e14_per_cm2": {"Mg": 3.63, "Th": 3.63}, "method": "Learned potentials made this structure. NEP89 quenched the two films, and PET-MAD relaxed them, and then, with every mass set to 25 u, melted the middle of the stack at 5000 K, held it at 3200 K for 4.5 ps, cooled it to 1400 K in 9 ps and then to 100 K, and relaxed it. r²SCAN at 500 eV (PAW, Γ point, dipole correction) then relaxed it for up to 12 steps, towards 0.12 eV/Å. Atoms tagged 0 stayed where the potentials put them, and those tagged 2 moved as one body. The undoped stacks' and crystalline oxides' values were calculated beforehand in the DFT code, with the same PAW files. A threshold shift is the vacuum step of a blank, which is the same stack with a layer of HfO₂, less this stack's.", "check_against_measurements": "This method missed its check: for six elements, differences between mean shifts were 0.32 V off, where 0.25 was allowed and predicting no change gives 0.44. That supports a large change's direction, and not its size. The other quantities are unchecked. No measured shift was compared for Th.", "limits": "There is no silicon channel, gate metal or fixed charge, and the layer was put at the interface by hand. The potentials have no explicit long-range electrostatics. PET-MAD's energies favour large dipoles more than r²SCAN's do, so it probably exaggerates differences between layers. The slab's free faces can set its gap. The melt's height is fixed by an assumed volume for each oxide, which the added thickness mostly repeats.", "note": "This is one small glass. Its step scatters from glass to glass by 0.6 to 1.2 V, depending on the layer, so only the mean of many is a prediction. A state's shares are as the DFT code divides it among the atoms, and another division would give other shares.", "zero_of_the_shifts": "The blank only adds HfO₂ to HfO₂, which should shift nothing, yet its vacuum step lies 0.26 ± 0.05 V from that of the stack with no layer, for an unknown cause. So the zero of these shifts is unsure by about that much, and those from the blank were mostly more negative than the measured ones.", "threshold_shift_of_all_cells_V": {"mean": -0.279, "standard_error": 0.066, "cells": 128, "mean_from_the_stack_with_no_layer": -0.014}, "r2SCAN": {"vacuum_step_hafnia_less_silica_eV": -1.333, "slab_gap_eV": 4.391, "highest_filled_state_shares": {"Si": 0.03, "O": 0.92, "Hf": 0.01, "Mg": 0.01, "Th": 0.03}, "lowest_empty_state_shares": {"Si": 0.0, "O": 0.45, "Hf": 0.34, "Mg": 0.01, "Th": 0.19}, "threshold_shift_V": -0.75, "largest_force_left_eV_per_angstrom": 0.154, "dopants": {"Mg": {"effective_coordination_number": 4.06, "oxygen_bond_angstrom": 1.978, "share_of_its_oxygens_on_Si": 0.5, "share_of_its_oxygens_on_Hf": 0.56}, "Th": {"effective_coordination_number": 5.48, "oxygen_bond_angstrom": 2.334, "share_of_its_oxygens_on_Si": 0.24, "share_of_its_oxygens_on_Hf": 0.65}}, "Si_O_Si_bridges": 43, "oxygens_on_one_Si": 10, "O_O_bonds": 0}, "structure_from_the_learned_potentials": {"cell_angstrom": [10.5, 10.5, 29.0], "elements": "Si Si Si O O Si O Si O O O O O Si O Si O Si O O O Si O O Si O O O O O Si Si Si O Si Si O Si O O O O Si O Si O O O O O Si Si O O O Si Si O O O Si O O Si O O O O O O O O Hf O O O Hf O O O O O O O O O O O Hf Hf O O O O Hf O Hf Hf Hf Hf Hf O O O O Hf O Hf O Hf Hf O O O O Hf O O Hf O Hf Hf Hf O O Hf Hf O Hf Hf O O O O Hf O O O O O O O O O Mg Th Mg Th O Th O O O Mg Th O O O Mg O O O O O", "tags": "10000010011110101010001000001111110011000001101000111111111011110110100012221221221222211111122111212121121212221121112221122111221221211122122111111111111111111111", "positions_angstrom": [[3.889, 6.061, 12.01], [4.351, 6.326, 8.884], [2.448, 8.462, 8.036], [2.838, 4.144, 6.196], [7.627, 9.33, 5.338], [5.653, 1.527, 7.785], [5.149, 0.766, 9.079], [7.677, 0.293, 6.032], [6.146, 0.677, 6.466], [4.444, 4.886, 16.453], [8.55, 5.374, 12.298], [3.818, 6.383, 10.413], [3.774, 7.187, 13.098], [7.079, 5.138, 6.138], [9.173, 10.188, 11.95], [1.261, 4.443, 6.445], [1.331, 3.736, 10.546], [0.442, 7.311, 6.386], [4.781, 9.341, 10.778], [1.574, 8.473, 6.652], [0.241, 3.421, 5.644], [9.214, 2.897, 5.961], [6.914, 8.362, 15.638], [8.537, 1.519, 5.302], [8.112, 7.9, 5.968], [5.745, 7.101, 8.726], [7.882, 7.853, 7.589], [10.353, 6.924, 7.837], [0.397, 4.102, 13.083], [8.25, 10.087, 14.359], [0.155, 7.522, 9.332], [8.825, 9.913, 10.392], [8.231, 4.875, 10.784], [0.397, 6.148, 10.163], [7.291, 6.694, 8.578], [4.309, 4.074, 6.874], [6.626, 0.22, 12.399], [8.166, 0.475, 12.976], [3.362, 9.729, 8.384], [4.557, 2.524, 7.186], [8.149, 4.062, 5.576], [8.451, 0.153, 7.45], [8.473, 1.536, 8.318], [9.627, 8.613, 9.878], [4.033, 10.345, 9.744], [7.405, 5.312, 7.73], [1.512, 8.372, 9.336], [3.285, 7.091, 7.95], [7.002, 2.208, 8.388], [9.685, 7.836, 5.534], [6.232, 9.344, 11.522], [1.672, 3.803, 12.12], [7.891, 6.308, 10.024], [5.363, 5.292, 12.151], [2.212, 2.359, 12.588], [8.402, 8.586, 14.972], [3.552, 1.634, 11.995], [9.038, 0.887, 9.706], [8.635, 7.309, 14.004], [4.376, 4.826, 8.309], [5.755, 3.688, 11.916], [6.984, 3.834, 10.865], [4.522, 2.804, 11.351], [0.396, 4.603, 9.568], [0.984, 4.418, 8.065], [3.084, 0.725, 10.719], [4.193, 0.886, 13.26], [9.368, 2.627, 7.558], [9.665, 8.779, 15.948], [7.318, 6.586, 5.404], [1.026, 5.926, 5.808], [5.529, 4.662, 5.948], [9.956, 5.75, 13.921], [3.805, 6.344, 21.876], [6.292, 1.098, 23.635], [3.805, 9.844, 21.878], [6.447, 2.826, 19.524], [6.334, 6.345, 21.678], [1.087, 6.34, 21.699], [6.483, 5.421, 14.783], [6.291, 4.596, 23.632], [3.493, 1.09, 23.696], [4.896, 2.823, 18.122], [8.732, 8.092, 23.698], [1.047, 4.591, 23.655], [6.292, 8.101, 23.628], [9.062, 2.837, 21.884], [5.13, 1.082, 20.059], [6.459, 9.723, 19.603], [3.755, 8.201, 18.077], [10.426, 10.389, 17.805], [10.333, 4.604, 20.123], [5.195, 6.562, 18.175], [6.334, 9.851, 21.674], [2.344, 6.342, 23.279], [9.435, 4.574, 15.39], [0.954, 6.18, 19.526], [5.978, 6.608, 16.219], [10.179, 1.089, 22.179], [0.916, 9.952, 19.477], [7.585, 9.842, 23.263], [1.918, 8.43, 17.075], [1.089, 9.842, 21.698], [6.077, 3.112, 13.364], [0.942, 6.694, 14.776], [2.344, 2.84, 23.278], [2.747, 4.96, 12.369], [10.176, 4.589, 22.181], [0.248, 8.076, 19.932], [7.585, 6.342, 23.266], [2.344, 9.842, 23.279], [9.061, 9.84, 21.882], [2.115, 4.224, 18.953], [2.901, 9.723, 19.137], [6.336, 2.84, 21.676], [0.707, 2.817, 19.473], [7.523, 3.164, 16.827], [2.046, 1.509, 18.683], [7.584, 2.839, 23.265], [3.492, 8.092, 23.695], [4.923, 4.594, 22.159], [3.928, 4.814, 18.398], [6.72, 6.447, 19.506], [1.089, 2.836, 21.696], [3.807, 2.843, 21.88], [8.878, 4.622, 17.47], [3.918, 0.939, 18.346], [5.148, 4.6, 20.009], [4.922, 8.095, 22.157], [4.924, 1.094, 22.159], [3.575, 0.71, 16.363], [1.048, 8.093, 23.656], [8.731, 4.589, 23.696], [9.848, 2.88, 18.0], [10.178, 8.092, 22.181], [7.642, 4.468, 19.31], [7.674, 8.181, 19.443], [7.447, 1.07, 18.958], [1.048, 1.093, 23.656], [8.734, 1.088, 23.697], [10.374, 1.062, 20.148], [9.062, 6.341, 21.886], [3.491, 4.593, 23.694], [5.236, 9.766, 17.984], [0.352, 7.372, 16.55], [1.417, 10.417, 15.934], [2.744, 7.495, 14.661], [5.715, 3.178, 15.467], [9.368, 4.135, 9.892], [4.983, 9.928, 14.712], [7.294, 9.376, 10.29], [2.822, 6.59, 18.902], [10.407, 5.99, 17.814], [6.925, 6.429, 13.082], [8.584, 1.044, 16.89], [7.547, 6.185, 17.458], [4.317, 7.863, 16.038], [5.136, 8.137, 20.058], [9.906, 2.825, 14.232], [8.544, 1.957, 13.303], [2.67, 9.446, 14.496], [6.29, 8.218, 12.644], [6.339, 0.987, 15.73], [10.32, 1.466, 15.526]]}, "structure_after_r2SCAN": {"cell_angstrom": [10.5, 10.5, 29.0], "elements": "Si Si Si O O Si O Si O O O O O Si O Si O Si O O O Si O O Si O O O O O Si Si Si O Si Si O Si O O O O Si O Si O O O O O Si Si O O O Si Si O O O Si O O Si O O O O O O O O Hf O O O Hf O O O O O O O O O O O Hf Hf O O O O Hf O Hf Hf Hf Hf Hf O O O O Hf O Hf O Hf Hf O O O O Hf O O Hf O Hf Hf Hf O O Hf Hf O Hf Hf O O O O Hf O O O O O O O O O Mg Th Mg Th O Th O O O Mg Th O O O Mg O O O O O", "tags": "10000010011110101010001000001111110011000001101000111111111011110110100012221221221222211111122111212121121212221121112221122111221221211122122111111111111111111111", "positions_angstrom": [[3.902, 6.093, 12.001], [4.351, 6.326, 8.884], [2.448, 8.462, 8.036], [2.838, 4.144, 6.196], [7.627, 9.33, 5.338], [5.653, 1.527, 7.785], [5.14, 0.775, 9.082], [7.677, 0.293, 6.032], [6.146, 0.677, 6.466], [4.284, 4.8, 16.356], [8.54, 5.301, 12.271], [3.794, 6.392, 10.406], [3.806, 7.236, 13.092], [7.079, 5.138, 6.138], [9.114, 10.094, 11.902], [1.261, 4.443, 6.445], [1.4, 3.775, 10.525], [0.442, 7.311, 6.386], [4.75, 9.29, 10.718], [1.574, 8.473, 6.652], [0.241, 3.421, 5.644], [9.214, 2.897, 5.961], [6.587, 8.241, 15.402], [8.537, 1.519, 5.302], [8.112, 7.9, 5.968], [5.745, 7.101, 8.726], [7.882, 7.853, 7.589], [10.353, 6.924, 7.837], [0.392, 4.118, 13.036], [8.188, 9.956, 14.305], [0.156, 7.518, 9.327], [8.808, 9.906, 10.324], [8.234, 4.86, 10.739], [0.394, 6.15, 10.168], [7.291, 6.694, 8.578], [4.309, 4.074, 6.874], [6.554, 0.044, 12.362], [8.083, 0.345, 12.924], [3.362, 9.729, 8.384], [4.557, 2.524, 7.186], [8.149, 4.062, 5.576], [8.451, 0.153, 7.45], [8.473, 1.536, 8.318], [9.62, 8.61, 9.834], [4.026, 10.342, 9.732], [7.405, 5.312, 7.73], [1.518, 8.361, 9.338], [3.285, 7.091, 7.95], [7.002, 2.208, 8.388], [9.685, 7.836, 5.534], [6.238, 9.223, 11.376], [1.692, 3.85, 12.106], [7.938, 6.307, 9.998], [5.331, 5.26, 12.1], [2.228, 2.401, 12.564], [8.158, 8.466, 14.968], [3.544, 1.66, 11.94], [9.066, 0.9, 9.696], [8.53, 7.214, 14.017], [4.376, 4.826, 8.309], [5.738, 3.675, 11.812], [6.956, 3.854, 10.754], [4.487, 2.816, 11.238], [0.413, 4.608, 9.568], [0.984, 4.418, 8.065], [3.062, 0.708, 10.706], [4.184, 0.94, 13.22], [9.368, 2.627, 7.558], [9.186, 8.666, 16.168], [7.318, 6.586, 5.404], [1.026, 5.926, 5.808], [5.529, 4.662, 5.948], [9.932, 5.758, 13.875], [3.776, 6.228, 21.737], [6.263, 0.981, 23.496], [3.776, 9.727, 21.739], [6.411, 2.747, 19.386], [6.305, 6.228, 21.54], [1.058, 6.224, 21.561], [6.32, 5.302, 14.712], [6.262, 4.479, 23.494], [3.464, 0.974, 23.557], [4.846, 2.771, 18.021], [8.703, 7.975, 23.56], [1.018, 4.474, 23.517], [6.263, 7.984, 23.49], [9.032, 2.721, 21.745], [5.084, 1.01, 19.93], [6.387, 9.65, 19.463], [3.644, 8.166, 18.101], [10.282, 10.464, 17.661], [10.26, 4.452, 19.99], [5.067, 6.479, 18.11], [6.305, 9.734, 21.536], [2.315, 6.225, 23.14], [9.352, 4.529, 15.263], [0.844, 6.034, 19.391], [5.721, 6.483, 16.119], [10.15, 0.972, 22.04], [0.852, 9.745, 19.251], [7.556, 9.726, 23.124], [1.634, 8.637, 17.34], [1.06, 9.726, 21.559], [6.087, 3.06, 13.23], [0.81, 6.795, 14.807], [2.314, 2.723, 23.14], [2.74, 5.021, 12.419], [10.147, 4.472, 22.042], [0.133, 7.943, 19.826], [7.556, 6.225, 23.127], [2.314, 9.725, 23.141], [9.032, 9.723, 21.743], [2.046, 4.125, 18.897], [2.879, 9.788, 19.146], [6.307, 2.724, 21.537], [0.62, 2.685, 19.267], [7.397, 3.09, 16.685], [1.961, 1.48, 18.219], [7.555, 2.722, 23.126], [3.463, 7.975, 23.556], [4.894, 4.477, 22.021], [3.832, 4.74, 18.312], [6.645, 6.328, 19.355], [1.06, 2.719, 21.558], [3.778, 2.726, 21.741], [8.76, 4.562, 17.293], [3.887, 0.915, 18.231], [5.104, 4.51, 19.89], [4.893, 7.979, 22.018], [4.895, 0.977, 22.02], [3.635, 0.827, 16.2], [1.019, 7.976, 23.517], [8.702, 4.472, 23.558], [9.746, 2.847, 17.851], [10.148, 7.975, 22.042], [7.582, 4.4, 19.176], [7.56, 8.085, 19.279], [7.375, 0.974, 18.818], [1.019, 0.976, 23.517], [8.705, 0.971, 23.559], [10.438, 0.925, 20.004], [9.033, 6.224, 21.748], [3.462, 4.476, 23.555], [5.141, 9.721, 17.842], [0.166, 7.495, 16.587], [1.414, 10.682, 15.988], [2.607, 7.516, 14.559], [5.579, 3.083, 15.321], [9.399, 4.107, 9.895], [4.836, 9.893, 14.67], [7.266, 9.434, 10.125], [2.693, 6.506, 18.757], [10.284, 5.932, 17.696], [6.904, 6.299, 13.053], [8.464, 0.948, 16.704], [7.368, 6.084, 17.287], [4.043, 7.778, 16.074], [5.021, 8.092, 19.918], [9.771, 2.826, 14.075], [8.446, 1.834, 13.227], [2.545, 9.468, 14.564], [6.394, 7.974, 12.314], [6.288, 0.916, 15.575], [10.236, 1.478, 15.371]]}, "run_times": ["melt and quench of 2 cells with the learned potential PET-MAD, 64 runs (164 atoms): 2,047 to 6,307 s each on 4 vCPUs (AMD EPYC, Intel Xeon).", "r²SCAN relaxation, 128 runs (164 atoms): 174 to 1,179 s each on 16 vCPUs (AMD EPYC, Intel Xeon).", "HSE06 single point, 4 runs (164 atoms): 700 to 747 s each on 16 vCPUs (AMD EPYC)."]}